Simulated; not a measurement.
{"formula": "TmZnAl", "space_group": "P6_3/mmc", "property": "Bader charges", "method": {"name": "r²SCAN, with Bader's analysis of the density", "program": "our DFT code", "known_error": "In our tests on ten compounds of lanthanides with 4f in the core, our DFT code's charge on the lanthanide was 0.03 to 0.08 e higher than VASP's, and no other element's differed by more."}, "notes": ["A Bader charge is not an oxidation state: in a salt it's usually smaller, and in an alloy it also counts how the atoms share the space.", "Our own script averages the atoms' charges, and gives any maximum of the density on a bond between two like atoms of a non-metal or metalloid to those atoms.", "Electrons between the atoms, as in an electride, count as an atom's unless the density has a maximum there.", "The remaining notes are on the crystal's structure and ground state.", "A real form can lie above another if it is made at high pressure or temperature. DFT can also misrank two forms, as r²SCAN puts rutile above anatase, and hcp Co above bcc.", "Tm is calculated as trivalent, with its 4f electrons held in the core, so their moment and levels are left out. Its PAW file is pslibrary's, regenerated with an added f projector that was set by agreement with VASP."], "caution": "The crystal's structure or ground state is in some doubt; see the notes after the results.", "values": {"mean_charges_e": {"Tm": 1.44, "Zn": -1.55, "Al": 0.11}, "mean_basin_volumes_Å3": {"Tm": 16.8, "Zn": 24.2, "Al": 18.1}}, "structure": {"cell": {"a": 4.402, "c": 7.043}, "sites": [["Tm", "2a", 0, 0, 0], ["Zn", "2c", "1/3", "2/3", 0.25], ["Al", "2d", "1/3", "2/3", 0.75]], "relaxed_in": "r²SCAN", "starting_structure": "a calculated one from the Materials Project"}, "ground_state": {"method": "r²SCAN", "program": "our DFT code", "energy_above_hull_meV_per_atom": 16, "magnetic_order_without_4f_moments": "none"}, "notes_on_the_results": {"notes": ["The remaining notes are on the crystal's structure and ground state.", "Another structure of this formula, one built by analogy with a form of SmZnAl, in space group C2/m, lies 6 meV per atom below the crystal."]}, "run_times": {"this_property": ["Our DFT code, r²SCAN single point with Bader charges (6 atoms, 847 k-points): 12 s on 4 vCPUs (AMD EPYC)."]}}